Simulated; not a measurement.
{"material": "amorphous HoYO₃ on 4H-SiC", "family": "amorphous insulators on GaN and silicon carbide", "design": {"channel": "4H-SiC", "host": "Ho", "guest": "Y", "share": 0.5, "nitrogen": 0}, "what": "one periodic stack of partly crystallised HoYO₃ and 4H-SiC(0001), with two interfaces", "formula": "Ho18Y18C120H24O66Si120", "method": "Quenched from the melt with the learned potential PET-MAD, and partly relaxed in r²SCAN (our DFT code) with the channel's inner planes held. The barriers use this stack's line-up, HSE06 edges for the channel, and dielectric-dependent PBE0 edges for the vibrating glass. The channel is two mirrored halves, whose backs are capped with hydrogen and face each other across a gap.", "check_against_measurements": {"summary": "Barriers for holes were compared with 18 photoemission values from three groups, mostly of simple oxides on GaN. A change of insulator within one group's values was 0.63 eV off, against 1.03 eV for predicting no change, but among the metal oxides alone it was hardly better than predicting no change. Barriers for electrons failed the same check (1.6 eV off, no better than no change), and oxynitrides, the interface's own dipole and the other properties are unchecked.", "properties": {"barrier for holes": {"bar": "missed, with an error in a change of 0.63 eV, where 0.5 was allowed and predicting no change gives 1.03", "least_change_taken_as_resolved": "0.65 eV"}}, "failed": {"barrier for electrons": "an error in a change of 1.63 eV, against a bar of 0.50 and 1.60 for predicting no change"}}, "known_limit": "Against 12 measured cases on GaN and SiC, ten of this method's conduction edges were within about 0.8 eV, as often high as low. MgO's was about 3 eV too low, and that of an oxide of Al and Ti 1.5 eV too high. So a change in the barrier for electrons between insulators was no better than predicting none. Where our DFT code holds a lanthanide's 4f shell in the core, it uses pslibrary's PAW files with an added f projector. That projector was set by agreement with VASP, so a repeat in VASP isn't wholly independent.", "caveats": ["The learned potential treated Ho as Y. DFT has Ho with its 4f shell in the core, so the edges leave out any 4f levels.", "By our own rule, a cell is partly crystallised if its cations' strongest Bragg peak is over half a perfect crystal's. Glassy ones have 0.15 to 0.4 of it, and some lie between.", "The hybrid's gaps of these glasses can miss those of real films by about 2 eV either way. Silica's is 9.9 eV against a measured 8.9 (Afanas'ev and Stesmans, 2000), and MgO's barriers on GaN are 2.3 eV for holes and 0.1 for electrons, against a measured 1.2 and 2.8 (Supardan and colleagues, 2019)."], "caution": "Some of these results are doubtful; see the notes after them.", "quench_ps": 13.8, "partly_crystallised": true, "strongest_bragg_peak_of_the_cations": 0.564, "barriers_ev": {"electrons": 0.706, "holes": 1.818}, "r2scan_gap_at_one_k_point_ev": 1.821, "largest_force_left_ev_angstrom": 0.069, "structure_from_learned_potential": {"lattice_angstrom": [[9.228, 5.328, 0.0], [-9.228, 5.328, 0.0], [0.0, 0.0, 45.37]], "sites_fractional": [["Si", 0.0038, 0.5025, 0.6047], ["Si", 0.1665, 0.8337, 0.6001], ["Si", 0.0024, 0.9999, 0.6049], ["Si", 0.1715, 0.3411, 0.6063], ["Si", 0.3362, 0.6764, 0.6035], ["Si", 0.3351, 0.1701, 0.6049], ["Si", 0.5002, 0.5049, 0.6057], ["Si", 0.6683, 0.8368, 0.6034], ["Si", 0.4999, 0.0031, 0.6053], ["Si", 0.6684, 0.3374, 0.607], ["Si", 0.8335, 0.6653, 0.6022], ["Si", 0.8373, 0.1682, 0.6068], ["C", 0.1665, 0.6678, 0.5889], ["C", 0.3346, 0.0035, 0.5899], ["C", 0.1681, 0.1701, 0.5914], ["C", 0.3351, 0.5055, 0.5906], ["C", 0.5035, 0.8397, 0.5895], ["C", 0.5021, 0.3368, 0.5914], ["C", 0.6669, 0.6683, 0.5899], ["C", 0.8375, 0.0032, 0.5905], ["C", 0.6696, 0.1705, 0.5922], ["C", 0.8344, 0.4986, 0.5902], ["C", 0.9997, 0.8348, 0.5891], ["C", 0.0023, 0.3346, 0.5913], ["Si", 0.1663, 0.6664, 0.5479], ["Si", 0.3337, 0.0006, 0.5484], ["Si", 0.1667, 0.1677, 0.5493], ["Si", 0.3335, 0.5006, 0.5491], ["Si", 0.5008, 0.8347, 0.5485], ["Si", 0.5006, 0.3341, 0.5494], ["Si", 0.6659, 0.6665, 0.5486], ["Si", 0.8342, 0.0011, 0.549], ["Si", 0.6676, 0.1677, 0.5498], ["Si", 0.8329, 0.4986, 0.5488], ["Si", 1.0, 0.8338, 0.5479], ["Si", 0.0002, 0.3331, 0.5495], ["C", 0.1667, 0.5, 0.5348], ["C", 0.3333, 0.8333, 0.5348], ["C", 0.1667, 1.0, 0.5348], ["C", 0.3333, 0.3333, 0.5348], ["C", 0.5, 0.6667, 0.5348], ["C", 0.5, 0.1667, 0.5348], ["C", 0.6667, 0.5, 0.5348], ["C", 0.8333, 0.8333, 0.5348], ["C", 0.6667, 1.0, 0.5348], ["C", 0.8333, 0.3333, 0.5348], ["C", 0.0, 0.6667, 0.5348], ["C", 0.0, 0.1667, 0.5348], ["Si", 0.1667, 0.5, 0.493], ["Si", 0.3333, 0.8333, 0.493], ["Si", 0.1667, 1.0, 0.493], ["Si", 0.3333, 0.3333, 0.493], ["Si", 0.5, 0.6667, 0.493], ["Si", 0.5, 0.1667, 0.493], ["Si", 0.6667, 0.5, 0.493], ["Si", 0.8333, 0.8333, 0.493], ["Si", 0.6667, 1.0, 0.493], ["Si", 0.8333, 0.3333, 0.493], ["Si", 0.0, 0.6667, 0.493], ["Si", 0.0, 0.1667, 0.493], ["C", 0.1667, 0.6667, 0.4791], ["C", 0.3333, 0.0, 0.4791], ["C", 0.1667, 0.1667, 0.4791], ["C", 0.3333, 0.5, 0.4791], ["C", 0.5, 0.8333, 0.4791], ["C", 0.5, 0.3333, 0.4791], ["C", 0.6667, 0.6667, 0.4791], ["C", 0.8333, 0.0, 0.4791], ["C", 0.6667, 0.1667, 0.4791], ["C", 0.8333, 0.5, 0.4791], ["C", 0.0, 0.8333, 0.4791], ["C", 0.0, 0.3333, 0.4791], ["Si", 0.1667, 0.6667, 0.4375], ["Si", 0.3333, 0.0, 0.4375], ["Si", 0.1667, 0.1667, 0.4375], ["Si", 0.3333, 0.5, 0.4375], ["Si", 0.5, 0.8333, 0.4375], ["Si", 0.5, 0.3333, 0.4375], ["Si", 0.6667, 0.6667, 0.4375], ["Si", 0.8333, 0.0, 0.4375], ["Si", 0.6667, 0.1667, 0.4375], ["Si", 0.8333, 0.5, 0.4375], ["Si", 0.0, 0.8333, 0.4375], ["Si", 0.0, 0.3333, 0.4375], ["C", 1.0, 0.5, 0.4238], ["C", 0.1667, 0.8333, 0.4238], ["C", 0.0, 0.0, 0.4238], ["C", 0.1667, 0.3333, 0.4238], ["C", 0.3333, 0.6667, 0.4238], ["C", 0.3333, 0.1667, 0.4238], ["C", 0.5, 0.5, 0.4238], ["C", 0.6667, 0.8333, 0.4238], ["C", 0.5, 1.0, 0.4238], ["C", 0.6667, 0.3333, 0.4238], ["C", 0.8333, 0.6667, 0.4238], ["C", 0.8333, 0.1667, 0.4238], ["Si", 1.0, 0.5, 0.382], ["Si", 0.1667, 0.8333, 0.382], ["Si", 0.0, 0.0, 0.382], ["Si", 0.1667, 0.3333, 0.382], ["Si", 0.3333, 0.6667, 0.382], ["Si", 0.3333, 0.1667, 0.382], ["Si", 0.5, 0.5, 0.382], ["Si", 0.6667, 0.8333, 0.382], ["Si", 0.5, 1.0, 0.382], ["Si", 0.6667, 0.3333, 0.382], ["Si", 0.8333, 0.6667, 0.382], ["Si", 0.8333, 0.1667, 0.382], ["C", 0.1667, 0.6667, 0.3681], ["C", 0.3333, 0.0, 0.3681], ["C", 0.1667, 0.1667, 0.3681], ["C", 0.3333, 0.5, 0.3681], ["C", 0.5, 0.8333, 0.3681], ["C", 0.5, 0.3333, 0.3681], ["C", 0.6667, 0.6667, 0.3681], ["C", 0.8333, 0.0, 0.3681], ["C", 0.6667, 0.1667, 0.3681], ["C", 0.8333, 0.5, 0.3681], ["C", 0.0, 0.8333, 0.3681], ["C", 0.0, 0.3333, 0.3681], ["H", 0.1667, 0.6667, 0.3445], ["H", 0.3333, 0.0, 0.3445], ["H", 0.1667, 0.1667, 0.3445], ["H", 0.3333, 0.5, 0.3445], ["H", 0.5, 0.8333, 0.3445], ["H", 0.5, 0.3333, 0.3445], ["H", 0.6667, 0.6667, 0.3445], ["H", 0.8333, 0.0, 0.3445], ["H", 0.6667, 0.1667, 0.3445], ["H", 0.8333, 0.5, 0.3445], ["H", 0.0, 0.8333, 0.3445], ["H", 0.0, 0.3333, 0.3445], ["Si", 0.9995, 0.5003, 0.9986], ["Si", 0.1649, 0.833, 0.9988], ["Si", 0.0073, 0.0079, 0.9999], ["Si", 0.1618, 0.3355, 0.9995], ["Si", 0.3328, 0.6664, 0.9981], ["Si", 0.3356, 0.1684, 0.0011], ["Si", 0.495, 0.4998, 0.9994], ["Si", 0.668, 0.8331, 0.0085], ["Si", 0.4993, 0.0014, 0.9984], ["Si", 0.6647, 0.3365, 0.9971], ["Si", 0.837, 0.6698, 0.9996], ["Si", 0.8261, 0.1602, 0.9999], ["C", 0.1667, 0.667, 0.0131], ["C", 0.3327, 0.9982, 0.0135], ["C", 0.1695, 0.172, 0.0144], ["C", 0.3305, 0.5011, 0.0135], ["C", 0.5005, 0.8346, 0.0132], ["C", 0.5016, 0.3368, 0.0138], ["C", 0.6667, 0.665, 0.0139], ["C", 0.8358, 0.9999, 0.0146], ["C", 0.6636, 0.1684, 0.0128], ["C", 0.8326, 0.5009, 0.0126], ["C", 0.001, 0.8368, 0.0136], ["C", 0.9937, 0.3307, 0.0135], ["Si", 0.1663, 0.6663, 0.0548], ["Si", 0.3332, 0.9995, 0.0551], ["Si", 0.1675, 0.1679, 0.0556], ["Si", 0.3321, 0.4996, 0.0551], ["Si", 0.4991, 0.8336, 0.0559], ["Si", 0.5005, 0.3339, 0.0552], ["Si", 0.6667, 0.6654, 0.0562], ["Si", 0.8347, 0.0008, 0.0565], ["Si", 0.6659, 0.168, 0.0548], ["Si", 0.8333, 0.4996, 0.0547], ["Si", 0.0008, 0.8339, 0.0552], ["Si", 0.9988, 0.3334, 0.0551], ["C", 0.1667, 0.5, 0.0693], ["C", 0.3333, 0.8333, 0.0693], ["C", 0.1667, 1.0, 0.0693], ["C", 0.3333, 0.3333, 0.0693], ["C", 0.5, 0.6667, 0.0693], ["C", 0.5, 0.1667, 0.0693], ["C", 0.6667, 0.5, 0.0693], ["C", 0.8333, 0.8333, 0.0693], ["C", 0.6667, 1.0, 0.0693], ["C", 0.8333, 0.3333, 0.0693], ["C", 0.0, 0.6667, 0.0693], ["C", 0.0, 0.1667, 0.0693], ["Si", 0.1667, 0.5, 0.111], ["Si", 0.3333, 0.8333, 0.111], ["Si", 0.1667, 1.0, 0.111], ["Si", 0.3333, 0.3333, 0.111], ["Si", 0.5, 0.6667, 0.111], ["Si", 0.5, 0.1667, 0.111], ["Si", 0.6667, 0.5, 0.111], ["Si", 0.8333, 0.8333, 0.111], ["Si", 0.6667, 1.0, 0.111], ["Si", 0.8333, 0.3333, 0.111], ["Si", 0.0, 0.6667, 0.111], ["Si", 0.0, 0.1667, 0.111], ["C", 0.1667, 0.6667, 0.1249], ["C", 0.3333, 0.0, 0.1249], ["C", 0.1667, 0.1667, 0.1249], ["C", 0.3333, 0.5, 0.1249], ["C", 0.5, 0.8333, 0.1249], ["C", 0.5, 0.3333, 0.1249], ["C", 0.6667, 0.6667, 0.1249], ["C", 0.8333, 0.0, 0.1249], ["C", 0.6667, 0.1667, 0.1249], ["C", 0.8333, 0.5, 0.1249], ["C", 0.0, 0.8333, 0.1249], ["C", 0.0, 0.3333, 0.1249], ["Si", 0.1667, 0.6667, 0.1665], ["Si", 0.3333, 0.0, 0.1665], ["Si", 0.1667, 0.1667, 0.1665], ["Si", 0.3333, 0.5, 0.1665], ["Si", 0.5, 0.8333, 0.1665], ["Si", 0.5, 0.3333, 0.1665], ["Si", 0.6667, 0.6667, 0.1665], ["Si", 0.8333, 0.0, 0.1665], ["Si", 0.6667, 0.1667, 0.1665], ["Si", 0.8333, 0.5, 0.1665], ["Si", 0.0, 0.8333, 0.1665], ["Si", 0.0, 0.3333, 0.1665], ["C", 1.0, 0.5, 0.1802], ["C", 0.1667, 0.8333, 0.1802], ["C", 0.0, 0.0, 0.1802], ["C", 0.1667, 0.3333, 0.1802], ["C", 0.3333, 0.6667, 0.1802], ["C", 0.3333, 0.1667, 0.1802], ["C", 0.5, 0.5, 0.1802], ["C", 0.6667, 0.8333, 0.1802], ["C", 0.5, 1.0, 0.1802], ["C", 0.6667, 0.3333, 0.1802], ["C", 0.8333, 0.6667, 0.1802], ["C", 0.8333, 0.1667, 0.1802], ["Si", 1.0, 0.5, 0.222], ["Si", 0.1667, 0.8333, 0.222], ["Si", 0.0, 0.0, 0.222], ["Si", 0.1667, 0.3333, 0.222], ["Si", 0.3333, 0.6667, 0.222], ["Si", 0.3333, 0.1667, 0.222], ["Si", 0.5, 0.5, 0.222], ["Si", 0.6667, 0.8333, 0.222], ["Si", 0.5, 1.0, 0.222], ["Si", 0.6667, 0.3333, 0.222], ["Si", 0.8333, 0.6667, 0.222], ["Si", 0.8333, 0.1667, 0.222], ["C", 0.1667, 0.6667, 0.2359], ["C", 0.3333, 0.0, 0.2359], ["C", 0.1667, 0.1667, 0.2359], ["C", 0.3333, 0.5, 0.2359], ["C", 0.5, 0.8333, 0.2359], ["C", 0.5, 0.3333, 0.2359], ["C", 0.6667, 0.6667, 0.2359], ["C", 0.8333, 0.0, 0.2359], ["C", 0.6667, 0.1667, 0.2359], ["C", 0.8333, 0.5, 0.2359], ["C", 0.0, 0.8333, 0.2359], ["C", 0.0, 0.3333, 0.2359], ["H", 0.1667, 0.6667, 0.2595], ["H", 0.3333, 0.0, 0.2595], ["H", 0.1667, 0.1667, 0.2595], ["H", 0.3333, 0.5, 0.2595], ["H", 0.5, 0.8333, 0.2595], ["H", 0.5, 0.3333, 0.2595], ["H", 0.6667, 0.6667, 0.2595], ["H", 0.8333, 0.0, 0.2595], ["H", 0.6667, 0.1667, 0.2595], ["H", 0.8333, 0.5, 0.2595], ["H", 0.0, 0.8333, 0.2595], ["H", 0.0, 0.3333, 0.2595], ["O", 0.7404, 0.7873, 0.9183], ["Y", 0.8678, 0.524, 0.6696], ["O", 0.0624, 0.487, 0.9006], ["O", 0.0492, 0.2132, 0.9065], ["O", 0.4946, 0.5064, 0.6414], ["O", 0.6667, 0.7077, 0.8259], ["Ho", 0.3113, 0.4754, 0.8054], ["Ho", 0.801, 0.7912, 0.6698], ["O", 0.4905, 0.0065, 0.6407], ["O", 0.338, 0.4913, 0.8614], ["O", 0.5388, 0.7683, 0.695], ["O", 0.3887, 0.486, 0.7618], ["O", 0.201, 0.1109, 0.6959], ["O", 0.6819, 0.1369, 0.9133], ["O", 0.4853, 0.1658, 0.8619], ["Y", 0.2303, 0.2324, 0.9337], ["O", 0.4036, 0.4536, 0.6991], ["Y", 0.6049, 0.9094, 0.9274], ["O", 0.2369, 0.977, 0.8187], ["Ho", 0.5708, 0.6237, 0.7307], ["O", 0.1463, 0.3352, 0.9638], ["Ho", 0.9227, 0.6821, 0.7316], ["O", 0.3861, 0.719, 0.8131], ["O", 0.8395, 0.6643, 0.6375], ["O", 0.7166, 0.5958, 0.6977], ["O", 0.4559, 0.0422, 0.7637], ["O", 0.8095, 0.1261, 0.9649], ["Ho", 0.4372, 0.843, 0.7293], ["O", 0.9288, 0.6167, 0.8213], ["O", 0.8361, 0.6755, 0.9637], ["O", 0.0123, 0.5106, 0.6401], ["Y", 0.8822, 0.268, 0.8031], ["Ho", 0.6558, 0.2503, 0.7417], ["O", 0.3438, 0.1688, 0.9656], ["O", 0.654, 0.0711, 0.7161], ["Y", 0.6693, 0.1242, 0.8651], ["O", 0.6409, 0.0764, 0.818], ["Ho", 0.0429, 0.1677, 0.6731], ["O", 0.8408, 0.1575, 0.643], ["O", 0.0282, 0.7419, 0.9001], ["O", 0.1274, 0.7802, 0.7573], ["Ho", 0.3904, 0.7224, 0.8629], ["Y", 0.4796, 0.1478, 0.9307], ["O", 0.2549, 0.6222, 0.716], ["Y", 0.4751, 0.1494, 0.8083], ["Ho", 0.6415, 0.9904, 0.6706], ["O", 0.4584, 0.3414, 0.9132], ["Ho", 0.7757, 0.7918, 0.8682], ["O", 0.1739, 0.1169, 0.7652], ["O", 0.1101, 0.2697, 0.823], ["O", 0.4741, 0.2626, 0.7224], ["O", 0.8838, 0.471, 0.718], ["Y", 0.6557, 0.5396, 0.9325], ["O", 0.3425, 0.6806, 0.9628], ["Ho", 0.9923, 0.863, 0.9343], ["O", 0.0068, 0.9854, 0.641], ["Y", 0.0676, 0.0552, 0.8087], ["O", 0.6718, 0.8414, 0.639], ["Y", 0.0655, 0.4582, 0.7392], ["Y", 0.1576, 0.7208, 0.804], ["O", 0.0051, 0.7746, 0.6877], ["O", 0.0039, 0.4989, 0.9625], ["O", 0.106, 0.4911, 0.7887], ["O", 0.8819, 0.3202, 0.8534], ["O", 0.7472, 0.6446, 0.7606], ["O", 0.3427, 0.9356, 0.7008], ["O", 0.6716, 0.3524, 0.6436], ["Ho", 0.6316, 0.8699, 0.8025], ["O", 0.6903, 0.3301, 0.7888], ["O", 0.9969, 0.9435, 0.8546], ["O", 0.4991, 0.5123, 0.9641], ["O", 0.6564, 0.3406, 0.9606], ["O", 0.6313, 0.8949, 0.8706], ["Y", 0.2675, 0.0091, 0.7389], ["O", 0.022, 0.0294, 0.9645], ["Ho", 0.0957, 0.342, 0.8685], ["Y", 0.1906, 0.9328, 0.8684], ["O", 0.3323, 0.6997, 0.6379], ["O", 0.2261, 0.0417, 0.9118], ["O", 0.4993, 0.996, 0.9625], ["O", 0.1783, 0.3499, 0.6423], ["O", 0.3356, 0.1643, 0.6408], ["Y", 0.2756, 0.2961, 0.7328], ["O", 0.8633, 0.255, 0.7564], ["O", 0.4712, 0.3688, 0.8174], ["O", 0.186, 0.7224, 0.854], ["O", 0.8499, 0.9872, 0.6944], ["Y", 0.9393, 0.2991, 0.935], ["O", 0.8643, 0.0382, 0.7914], ["O", 0.1495, 0.8252, 0.9628], ["O", 0.3909, 0.8204, 0.9065], ["Ho", 0.4906, 0.385, 0.8654], ["Y", 0.7108, 0.5425, 0.8025], ["Ho", 0.3328, 0.5777, 0.674], ["O", 0.0711, 0.2791, 0.7164], ["Ho", 0.1845, 0.6805, 0.9316], ["O", 0.6179, 0.8385, 0.755], ["Y", 0.4802, 0.3364, 0.6733], ["Ho", 0.8297, 0.0526, 0.7395], ["O", 0.7158, 0.5467, 0.8782], ["Y", 0.2128, 0.9468, 0.6667], ["Ho", 0.9451, 0.5621, 0.8678]]}, "structure_after_r2scan": {"lattice_angstrom": [[9.228, 5.328, 0.0], [-9.228, 5.328, 0.0], [0.0, 0.0, 45.37]], "sites_fractional": [["Si", 0.0025, 0.5007, 0.6043], ["Si", 0.1669, 0.8317, 0.5946], ["Si", 0.0024, 0.9993, 0.6051], ["Si", 0.1694, 0.3385, 0.6066], ["Si", 0.3373, 0.6749, 0.6037], ["Si", 0.3337, 0.1694, 0.606], ["Si", 0.4996, 0.5038, 0.6059], ["Si", 0.6685, 0.8347, 0.603], ["Si", 0.5017, 0.0011, 0.6053], ["Si", 0.6683, 0.3354, 0.6065], ["Si", 0.8318, 0.6629, 0.6025], ["Si", 0.8365, 0.166, 0.6067], ["C", 0.1671, 0.6658, 0.5887], ["C", 0.3341, 0.0021, 0.5908], ["C", 0.1678, 0.1689, 0.5918], ["C", 0.334, 0.5034, 0.591], ["C", 0.5034, 0.8378, 0.5895], ["C", 0.5008, 0.3348, 0.592], ["C", 0.6667, 0.6666, 0.59], ["C", 0.8374, 0.0015, 0.5906], ["C", 0.6694, 0.1689, 0.592], ["C", 0.8341, 0.4981, 0.5901], ["C", 0.9996, 0.8329, 0.5896], ["C", 0.0013, 0.3332, 0.5915], ["Si", 0.1664, 0.6653, 0.5472], ["Si", 0.3343, 0.0012, 0.5479], ["Si", 0.1668, 0.168, 0.5496], ["Si", 0.3336, 0.5003, 0.5493], ["Si", 0.5013, 0.8343, 0.5486], ["Si", 0.5, 0.3339, 0.5497], ["Si", 0.6656, 0.6656, 0.5487], ["Si", 0.8345, 0.0012, 0.5491], ["Si", 0.668, 0.1673, 0.5497], ["Si", 0.8324, 0.4982, 0.5488], ["Si", 0.9991, 0.8333, 0.5474], ["Si", 0.9996, 0.3325, 0.5495], ["C", 0.1667, 0.5, 0.5348], ["C", 0.3333, 0.8333, 0.5348], ["C", 0.1667, 1.0, 0.5348], ["C", 0.3333, 0.3333, 0.5348], ["C", 0.5, 0.6667, 0.5348], ["C", 0.5, 0.1667, 0.5348], ["C", 0.6667, 0.5, 0.5348], ["C", 0.8333, 0.8333, 0.5348], ["C", 0.6667, 1.0, 0.5348], ["C", 0.8333, 0.3333, 0.5348], ["C", 0.0, 0.6667, 0.5348], ["C", 0.0, 0.1667, 0.5348], ["Si", 0.1667, 0.5, 0.493], ["Si", 0.3333, 0.8333, 0.493], ["Si", 0.1667, 1.0, 0.493], ["Si", 0.3333, 0.3333, 0.493], ["Si", 0.5, 0.6667, 0.493], ["Si", 0.5, 0.1667, 0.493], ["Si", 0.6667, 0.5, 0.493], ["Si", 0.8333, 0.8333, 0.493], ["Si", 0.6667, 1.0, 0.493], ["Si", 0.8333, 0.3333, 0.493], ["Si", 0.0, 0.6667, 0.493], ["Si", 0.0, 0.1667, 0.493], ["C", 0.1667, 0.6667, 0.4791], ["C", 0.3333, 0.0, 0.4791], ["C", 0.1667, 0.1667, 0.4791], ["C", 0.3333, 0.5, 0.4791], ["C", 0.5, 0.8333, 0.4791], ["C", 0.5, 0.3333, 0.4791], ["C", 0.6667, 0.6667, 0.4791], ["C", 0.8333, 0.0, 0.4791], ["C", 0.6667, 0.1667, 0.4791], ["C", 0.8333, 0.5, 0.4791], ["C", 0.0, 0.8333, 0.4791], ["C", 0.0, 0.3333, 0.4791], ["Si", 0.1667, 0.6667, 0.4375], ["Si", 0.3333, 0.0, 0.4375], ["Si", 0.1667, 0.1667, 0.4375], ["Si", 0.3333, 0.5, 0.4375], ["Si", 0.5, 0.8333, 0.4375], ["Si", 0.5, 0.3333, 0.4375], ["Si", 0.6667, 0.6667, 0.4375], ["Si", 0.8333, 0.0, 0.4375], ["Si", 0.6667, 0.1667, 0.4375], ["Si", 0.8333, 0.5, 0.4375], ["Si", 0.0, 0.8333, 0.4375], ["Si", 0.0, 0.3333, 0.4375], ["C", 1.0, 0.5, 0.4238], ["C", 0.1667, 0.8333, 0.4238], ["C", 0.0, 0.0, 0.4238], ["C", 0.1667, 0.3333, 0.4238], ["C", 0.3333, 0.6667, 0.4238], ["C", 0.3333, 0.1667, 0.4238], ["C", 0.5, 0.5, 0.4238], ["C", 0.6667, 0.8333, 0.4238], ["C", 0.5, 1.0, 0.4238], ["C", 0.6667, 0.3333, 0.4238], ["C", 0.8333, 0.6667, 0.4238], ["C", 0.8333, 0.1667, 0.4238], ["Si", 1.0, 0.5, 0.382], ["Si", 0.1667, 0.8333, 0.382], ["Si", 0.0, 0.0, 0.382], ["Si", 0.1667, 0.3333, 0.382], ["Si", 0.3333, 0.6667, 0.382], ["Si", 0.3333, 0.1667, 0.382], ["Si", 0.5, 0.5, 0.382], ["Si", 0.6667, 0.8333, 0.382], ["Si", 0.5, 1.0, 0.382], ["Si", 0.6667, 0.3333, 0.382], ["Si", 0.8333, 0.6667, 0.382], ["Si", 0.8333, 0.1667, 0.382], ["C", 0.1667, 0.6667, 0.3681], ["C", 0.3333, 0.0, 0.3681], ["C", 0.1667, 0.1667, 0.3681], ["C", 0.3333, 0.5, 0.3681], ["C", 0.5, 0.8333, 0.3681], ["C", 0.5, 0.3333, 0.3681], ["C", 0.6667, 0.6667, 0.3681], ["C", 0.8333, 0.0, 0.3681], ["C", 0.6667, 0.1667, 0.3681], ["C", 0.8333, 0.5, 0.3681], ["C", 0.0, 0.8333, 0.3681], ["C", 0.0, 0.3333, 0.3681], ["H", 0.1667, 0.6667, 0.3445], ["H", 0.3333, 0.0, 0.3445], ["H", 0.1667, 0.1667, 0.3445], ["H", 0.3333, 0.5, 0.3445], ["H", 0.5, 0.8333, 0.3445], ["H", 0.5, 0.3333, 0.3445], ["H", 0.6667, 0.6667, 0.3445], ["H", 0.8333, 0.0, 0.3445], ["H", 0.6667, 0.1667, 0.3445], ["H", 0.8333, 0.5, 0.3445], ["H", 0.0, 0.8333, 0.3445], ["H", 0.0, 0.3333, 0.3445], ["Si", 0.998, 0.4969, 0.9987], ["Si", 0.1621, 0.8295, 0.9984], ["Si", 0.005, 0.0037, 0.9997], ["Si", 0.1608, 0.3319, 0.9992], ["Si", 0.3321, 0.6647, 0.9976], ["Si", 0.3338, 0.1651, 0.001], ["Si", 0.4936, 0.4972, 0.9993], ["Si", 0.667, 0.8313, 0.0084], ["Si", 0.4974, 0.9982, 0.9987], ["Si", 0.663, 0.3329, 0.9972], ["Si", 0.8345, 0.6662, 0.9996], ["Si", 0.8244, 0.158, 0.0002], ["C", 0.1656, 0.6647, 0.0127], ["C", 0.3305, 0.9953, 0.0133], ["C", 0.1678, 0.1689, 0.014], ["C", 0.3291, 0.4989, 0.013], ["C", 0.499, 0.8319, 0.0133], ["C", 0.4999, 0.334, 0.0136], ["C", 0.665, 0.663, 0.0138], ["C", 0.8349, 0.9979, 0.0146], ["C", 0.6619, 0.1657, 0.013], ["C", 0.8315, 0.4981, 0.0125], ["C", 0.999, 0.8336, 0.0134], ["C", 0.9936, 0.3286, 0.0134], ["Si", 0.1662, 0.6658, 0.0546], ["Si", 0.3327, 0.9989, 0.055], ["Si", 0.1672, 0.1673, 0.0553], ["Si", 0.3316, 0.4991, 0.0548], ["Si", 0.4989, 0.833, 0.056], ["Si", 0.5001, 0.3333, 0.055], ["Si", 0.6665, 0.6653, 0.0562], ["Si", 0.8345, 0.0002, 0.0565], ["Si", 0.6655, 0.1676, 0.0548], ["Si", 0.8331, 0.4991, 0.0546], ["Si", 0.0005, 0.8334, 0.0551], ["Si", 0.9987, 0.3329, 0.055], ["C", 0.1667, 0.5, 0.0693], ["C", 0.3333, 0.8333, 0.0693], ["C", 0.1667, 1.0, 0.0693], ["C", 0.3333, 0.3333, 0.0693], ["C", 0.5, 0.6667, 0.0693], ["C", 0.5, 0.1667, 0.0693], ["C", 0.6667, 0.5, 0.0693], ["C", 0.8333, 0.8333, 0.0693], ["C", 0.6667, 1.0, 0.0693], ["C", 0.8333, 0.3333, 0.0693], ["C", 0.0, 0.6667, 0.0693], ["C", 0.0, 0.1667, 0.0693], ["Si", 0.1667, 0.5, 0.111], ["Si", 0.3333, 0.8333, 0.111], ["Si", 0.1667, 1.0, 0.111], ["Si", 0.3333, 0.3333, 0.111], ["Si", 0.5, 0.6667, 0.111], ["Si", 0.5, 0.1667, 0.111], ["Si", 0.6667, 0.5, 0.111], ["Si", 0.8333, 0.8333, 0.111], ["Si", 0.6667, 1.0, 0.111], ["Si", 0.8333, 0.3333, 0.111], ["Si", 0.0, 0.6667, 0.111], ["Si", 0.0, 0.1667, 0.111], ["C", 0.1667, 0.6667, 0.1249], ["C", 0.3333, 0.0, 0.1249], ["C", 0.1667, 0.1667, 0.1249], ["C", 0.3333, 0.5, 0.1249], ["C", 0.5, 0.8333, 0.1249], ["C", 0.5, 0.3333, 0.1249], ["C", 0.6667, 0.6667, 0.1249], ["C", 0.8333, 0.0, 0.1249], ["C", 0.6667, 0.1667, 0.1249], ["C", 0.8333, 0.5, 0.1249], ["C", 0.0, 0.8333, 0.1249], ["C", 0.0, 0.3333, 0.1249], ["Si", 0.1667, 0.6667, 0.1665], ["Si", 0.3333, 0.0, 0.1665], ["Si", 0.1667, 0.1667, 0.1665], ["Si", 0.3333, 0.5, 0.1665], ["Si", 0.5, 0.8333, 0.1665], ["Si", 0.5, 0.3333, 0.1665], ["Si", 0.6667, 0.6667, 0.1665], ["Si", 0.8333, 0.0, 0.1665], ["Si", 0.6667, 0.1667, 0.1665], ["Si", 0.8333, 0.5, 0.1665], ["Si", 0.0, 0.8333, 0.1665], ["Si", 0.0, 0.3333, 0.1665], ["C", 1.0, 0.5, 0.1802], ["C", 0.1667, 0.8333, 0.1802], ["C", 0.0, 0.0, 0.1802], ["C", 0.1667, 0.3333, 0.1802], ["C", 0.3333, 0.6667, 0.1802], ["C", 0.3333, 0.1667, 0.1802], ["C", 0.5, 0.5, 0.1802], ["C", 0.6667, 0.8333, 0.1802], ["C", 0.5, 1.0, 0.1802], ["C", 0.6667, 0.3333, 0.1802], ["C", 0.8333, 0.6667, 0.1802], ["C", 0.8333, 0.1667, 0.1802], ["Si", 1.0, 0.5, 0.222], ["Si", 0.1667, 0.8333, 0.222], ["Si", 0.0, 0.0, 0.222], ["Si", 0.1667, 0.3333, 0.222], ["Si", 0.3333, 0.6667, 0.222], ["Si", 0.3333, 0.1667, 0.222], ["Si", 0.5, 0.5, 0.222], ["Si", 0.6667, 0.8333, 0.222], ["Si", 0.5, 1.0, 0.222], ["Si", 0.6667, 0.3333, 0.222], ["Si", 0.8333, 0.6667, 0.222], ["Si", 0.8333, 0.1667, 0.222], ["C", 0.1667, 0.6667, 0.2359], ["C", 0.3333, 0.0, 0.2359], ["C", 0.1667, 0.1667, 0.2359], ["C", 0.3333, 0.5, 0.2359], ["C", 0.5, 0.8333, 0.2359], ["C", 0.5, 0.3333, 0.2359], ["C", 0.6667, 0.6667, 0.2359], ["C", 0.8333, 0.0, 0.2359], ["C", 0.6667, 0.1667, 0.2359], ["C", 0.8333, 0.5, 0.2359], ["C", 0.0, 0.8333, 0.2359], ["C", 0.0, 0.3333, 0.2359], ["H", 0.1667, 0.6667, 0.2595], ["H", 0.3333, 0.0, 0.2595], ["H", 0.1667, 0.1667, 0.2595], ["H", 0.3333, 0.5, 0.2595], ["H", 0.5, 0.8333, 0.2595], ["H", 0.5, 0.3333, 0.2595], ["H", 0.6667, 0.6667, 0.2595], ["H", 0.8333, 0.0, 0.2595], ["H", 0.6667, 0.1667, 0.2595], ["H", 0.8333, 0.5, 0.2595], ["H", 0.0, 0.8333, 0.2595], ["H", 0.0, 0.3333, 0.2595], ["O", 0.7298, 0.7689, 0.9176], ["Y", 0.8676, 0.5175, 0.669], ["O", 0.0525, 0.4712, 0.9006], ["O", 0.0418, 0.1995, 0.906], ["O", 0.495, 0.5084, 0.6419], ["O", 0.657, 0.6908, 0.8248], ["Ho", 0.2978, 0.4503, 0.8058], ["Ho", 0.7759, 0.7688, 0.671], ["O", 0.4943, 0.0044, 0.6407], ["O", 0.3254, 0.4714, 0.8615], ["O", 0.5363, 0.7508, 0.6933], ["O", 0.3716, 0.4606, 0.7618], ["O", 0.1735, 0.0814, 0.6987], ["O", 0.6597, 0.1087, 0.9126], ["O", 0.4812, 0.1544, 0.8605], ["Y", 0.2219, 0.2158, 0.9332], ["O", 0.3856, 0.4318, 0.6989], ["Y", 0.5785, 0.882, 0.9271], ["O", 0.2227, 0.9495, 0.8197], ["Ho", 0.5484, 0.5991, 0.7311], ["O", 0.1452, 0.3276, 0.9632], ["Ho", 0.8969, 0.6513, 0.7315], ["O", 0.3729, 0.6931, 0.8133], ["O", 0.8381, 0.6637, 0.638], ["O", 0.6948, 0.567, 0.697], ["O", 0.4391, 0.0164, 0.7626], ["O", 0.8073, 0.1249, 0.9654], ["Ho", 0.4335, 0.8287, 0.7265], ["O", 0.9104, 0.5863, 0.8214], ["O", 0.831, 0.6689, 0.9636], ["O", 0.0164, 0.5148, 0.6397], ["Y", 0.8675, 0.2449, 0.8025], ["Ho", 0.6321, 0.22, 0.7421], ["O", 0.3398, 0.1617, 0.9654], ["O", 0.6401, 0.0493, 0.7154], ["Y", 0.657, 0.1017, 0.8648], ["O", 0.6269, 0.0512, 0.8175], ["Ho", 0.033, 0.1552, 0.6731], ["O", 0.8398, 0.1528, 0.643], ["O", 0.0154, 0.7202, 0.9009], ["O", 0.0947, 0.7463, 0.7585], ["Ho", 0.3746, 0.6984, 0.8622], ["Y", 0.4751, 0.1366, 0.9313], ["O", 0.2537, 0.6048, 0.7156], ["Y", 0.4579, 0.127, 0.8085], ["Ho", 0.6432, 0.9834, 0.6692], ["O", 0.4503, 0.3262, 0.913], ["Ho", 0.7589, 0.7692, 0.8679], ["O", 0.1748, 0.0996, 0.7678], ["O", 0.0969, 0.2463, 0.8238], ["O", 0.4675, 0.2484, 0.7205], ["O", 0.8818, 0.4564, 0.7165], ["Y", 0.65, 0.5264, 0.9327], ["O", 0.3429, 0.6809, 0.962], ["Ho", 0.9814, 0.8496, 0.9341], ["O", 0.0084, 0.9815, 0.6411], ["Y", 0.0524, 0.0324, 0.8093], ["O", 0.6707, 0.8369, 0.6387], ["Y", 0.0591, 0.4403, 0.7389], ["Y", 0.1387, 0.6909, 0.8044], ["O", 0.9844, 0.7597, 0.6894], ["O", 0.0022, 0.4917, 0.9625], ["O", 0.0935, 0.4654, 0.7886], ["O", 0.8699, 0.3001, 0.8534], ["O", 0.721, 0.6113, 0.7598], ["O", 0.3176, 0.9119, 0.7016], ["O", 0.6739, 0.3501, 0.643], ["Ho", 0.6165, 0.8471, 0.8012], ["O", 0.6682, 0.3035, 0.7884], ["O", 0.9802, 0.9161, 0.8548], ["O", 0.4983, 0.5092, 0.964], ["O", 0.6541, 0.3343, 0.9606], ["O", 0.6124, 0.8673, 0.8706], ["Y", 0.2382, 0.9688, 0.7409], ["O", 0.0177, 0.0195, 0.964], ["Ho", 0.084, 0.3269, 0.8685], ["Y", 0.1738, 0.905, 0.8689], ["O", 0.3302, 0.6962, 0.6383], ["O", 0.2124, 0.0233, 0.9112], ["O", 0.4944, 0.9878, 0.9628], ["O", 0.1727, 0.3431, 0.6429], ["O", 0.3326, 0.1598, 0.6422], ["Y", 0.2658, 0.2687, 0.7326], ["O", 0.8463, 0.2368, 0.7557], ["O", 0.4547, 0.3491, 0.8177], ["O", 0.166, 0.6904, 0.8538], ["O", 0.8387, 0.9743, 0.6932], ["Y", 0.9419, 0.2903, 0.9358], ["O", 0.8523, 0.0176, 0.7899], ["O", 0.1424, 0.8169, 0.9623], ["O", 0.3699, 0.8023, 0.9049], ["Ho", 0.4798, 0.3658, 0.8655], ["Y", 0.6926, 0.5177, 0.8025], ["Ho", 0.3279, 0.563, 0.6726], ["O", 0.0554, 0.2533, 0.7177], ["Ho", 0.1713, 0.6679, 0.9318], ["O", 0.6048, 0.8175, 0.7539], ["Y", 0.4907, 0.3399, 0.6736], ["Ho", 0.8192, 0.0385, 0.7385], ["O", 0.7036, 0.5285, 0.8771], ["Y", 0.1941, 0.9402, 0.6686], ["Ho", 0.9305, 0.5394, 0.8679]]}, "definitions": "The barrier for holes is the channel's valence edge less the insulator's, and that for electrons is the insulator's conduction edge less the channel's. By our own rule, the glass's valence edge passes over one filled level for every 20 anions, which in oxides usually puts it 0.2 to 0.7 eV under the highest, and with nitrogen can put it further. Its conduction edge passes over up to as many empty levels that are spread over fewer than ten atoms.", "notes_on_the_results": {"caveats": ["Half or more of this design's stacks partly crystallised, so its mean barriers aren't those of a wholly amorphous insulator."]}, "run_times": ["r²SCAN and HSE06 on the channel's crystal in our DFT code (8 atoms): 8 s on 16 vCPUs (Intel Xeon).", "melt, quench and vibrations of the glass with PET-MAD, 6 runs (100 atoms): 1,617 to 1,989 s each on 4 vCPUs (Intel Xeon).", "r²SCAN relaxation of the glass in our DFT code, 6 runs (100 atoms): 175 to 1,210 s each on 16 vCPUs (Intel Xeon).", "levels of the glass in our DFT code, once with HSE06 and twice with dielectric-dependent PBE0, 6 runs (100 atoms): 200 to 549 s each on 16 vCPUs (AMD EPYC, Intel Xeon).", "melt and quench of the insulator on the channel with PET-MAD, 10 runs (270 atoms): 1,146 to 2,612 s each on 16 vCPUs (AMD EPYC).", "r²SCAN relaxation of the stack in our DFT code, 10 runs (366 atoms): 250 to 717 s each on 16 vCPUs (Intel Xeon)."]}